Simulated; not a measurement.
{"formula": "C13H17NO4S", "space_group": "P2_1", "property": "band gap", "method": {"name": "HSE06, without phonons or spin–orbit coupling, but for the values that name the coupling", "program": "dft", "known_error": "In our tests on crystals of molecules or rare-gas atoms, HSE06's gap was 2 to 4.6 eV narrower than our G₀W₀'s and 3.8 narrower than one measured band gap, though 0.3 above one edge of absorption."}, "notes": ["Coordinates of k are in the reciprocal axes of the conventional cell."], "structure": {"cell": {"a": 8.61, "b": 8.773, "c": 9.468, "beta": 115.36}, "sites": [["C", "2a", 0.0218, 0.0038, 0.1223], ["C", "2a", 0.0962, 0.9606, 0.0235], ["C", "2a", 0.1249, 0.057, 0.2726], ["C", "2a", 0.1324, 0.6403, 0.3889], ["C", "2a", 0.1498, 0.4766, 0.4435], ["C", "2a", 0.2551, 0.4135, 0.0578], ["C", "2a", 0.2739, 0.9669, 0.0783], ["C", "2a", 0.3021, 0.0591, 0.326], ["C", "2a", 0.3281, 0.4251, 0.5544], ["C", "2a", 0.3528, 0.3432, 0.7024], ["C", "2a", 0.3794, 0.0123, 0.2303], ["C", "2a", 0.4296, 0.5, 0.7112], ["C", "2a", 0.4623, 0.2032, 0.7585], ["H", "2a", 0.0194, 0.9186, 0.9067], ["H", "2a", 0.0105, 0.6588, 0.2872], ["H", "2a", 0.0657, 0.0919, 0.3482], ["H", "2a", 0.0592, 0.4592, 0.4946], ["H", "2a", 0.1039, 0.4021, 0.3411], ["H", "2a", 0.2056, 0.2983, 0.0548], ["H", "2a", 0.2386, 0.3435, 0.7243], ["H", "2a", 0.2376, 0.6795, 0.3625], ["H", "2a", 0.2632, 0.4732, 0.1619], ["H", "2a", 0.2688, 0.5886, 0.8108], ["H", "2a", 0.33, 0.9314, 0.0008], ["H", "2a", 0.3818, 0.0949, 0.4448], ["H", "2a", 0.3828, 0.4082, 0.0608], ["H", "2a", 0.388, 0.1016, 0.7037], ["H", "2a", 0.4078, 0.3853, 0.4989], ["H", "2a", 0.4272, 0.7089, 0.2691], ["H", "2a", 0.5108, 0.1893, 0.8851], ["O", "2a", 0.121, 0.7425, 0.5061], ["O", "2a", 0.1507, 0.4954, 0.9186], ["O", "2a", 0.2334, 0.8808, 0.7438], ["O", "2a", 0.4248, 0.8163, 0.6159], ["N", "2a", 0.3488, 0.6208, 0.7618], ["S", "2a", 0.2911, 0.776, 0.6607]], "relaxed_in": "r²SCAN+rVV10", "starting_structure": "a measured one from the Crystallography Open Database"}, "values": {"band_gap_eV": 5.28, "gap_type": "indirect, but nearly direct", "valence_top_at": "zone-boundary point k = (0, 0, 0.5)", "conduction_bottom_at": "zone-boundary point k = (0.5, 0, 0)", "least_direct_gap_eV": 5.29, "least_direct_gap_at": "zone-boundary point k = (0.5, 0, 0)", "band_gap_with_spin_orbit_eV": 5.28}, "ground_state": {"method": "r²SCAN+rVV10", "program": "dft", "energy_above_hull_meV_per_atom": 227, "band_gap_eV": 4.42, "magnetic_order": "none"}, "notes_on_the_results": {"notes": ["Spin–orbit coupling doesn't change the gap in r²SCAN on this structure, and so is taken not to change HSE06's.", "The remaining notes are on the crystal's structure and ground state.", "Its volume ends 5% smaller than in the measured structure from which it began. The calculation leaves out thermal and zero-point expansion."]}, "run_times": {"this_property": ["HSE06 single point with band energies (72 atoms, 12 k-points, bands at 6 k-points): 37 s on 32 vCPUs (Intel Xeon).", "r²SCAN single point, 2 runs (72 atoms): 8 s (16 k-points) and 20 s (72 k-points) on 16 vCPUs (AMD EPYC).", "r²SCAN single point with band energies, 3 runs (72 atoms, 16 k-points): from 20 s (bands at 10 k-points) to 42 s (bands at 31 k-points) on 16 vCPUs, summing to 90 s.", "r²SCAN+SOC single point with band energies (72 atoms, 16 k-points, with a search for the band edges over many further k-points): 5.4 min on 16 vCPUs (Intel Xeon).", "Together these used 2.3 vCPU-hours.", "Of these, the runs added for a study of the band edges with spin–orbit coupling (methods run: r²SCAN, r²SCAN+SOC) used 2.0 vCPU-hours.", "A calculation may also rest on runs that weren't added for it."]}}